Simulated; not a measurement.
{"fragment": "cyclo[CCHCHCHCH]", "formula": "C5H4", "face": "β-Mo₂N(001)", "about": "Part of a network of reactions for the thermal atomic layer deposition of Mo2N on itself. The slab was cut from the crystal at rev-vdW-DF2's lattice (a = 4.244, c = 7.987 Å), and is 10.3 Å thick, with its lowest 67% of atoms held and Mo and N outermost. In rev-vdW-DF2 it had the lowest surface energy of 12 endings with the film's own formula, of 8 low-index faces that aren't polar, each in its smallest cell. In rev-vdW-DF2's tests of this slab with Cl, CO and an adatom, a finer k-mesh than the energies' moved an energy of adsorption by up to 0.03 eV (1.3%), a wider cell (where the site was the same) by 0.01 eV (0.4%), and more held layers by 0.01 eV (0.6%), where the percentages are of those energies' mean size. In rev-vdW-DF2 3.5% of the bulk crystal's phonon modes are imaginary, down to 125i cm⁻¹, so it may distort, though this slab didn't. By that functional's static energies this ending would take up more N wherever the film is stable, so a lone fragment here binds to a face that would probably be partly covered. Vibrations are taken on a rigid slab, so by the reduced mass the stretch of a bond to one of its N, other than H's, can be a quarter or more too low. The film is taken to be this form of the crystal, though it may grow in another, or be amorphous.", "method": "Plane-wave PAW DFT. rev-vdW-DF2 made the structures and vibrations, from starts that learned potentials proposed, and r²SCAN+rVV10, optB88-vdW and RPBE are single points on those structures. optB88-vdW is close kin to rev-vdW-DF2, so their agreement shows little, and RPBE has no dispersion, so it binds large fragments too weakly. A star marks what is adsorbed. Each fragment is alone in its cell on a clean face, where a film that grows is crowded and rough. Energies are electronic, with no zero-point energy unless they say so. The slab is Mo72N36, with its lowest 72 atoms held, in a cell of 1.08 nm² by 27.5 Å, with a dipole correction. Its k-mesh is 2×2 shifted for structures and 3×3 shifted for energies, which are extrapolated from a Gaussian smearing of 0.2 eV. Each energy had a search for lower electronic states. rev-vdW-DF2's also tested for a magnet, and the other methods have spin only where it found one. Free molecules and solids were relaxed in rev-vdW-DF2 too, in cells and meshes of their own, and each method has one cutoff for them and the slab. Atoms count as bonded within 1.22 times the sum of their covalent radii plus 0.1 Å, and hollows of different stacking aren't told apart. Wavenumbers are with the slab held still, so by the reduced mass the stretch of a bond to one of its atoms is too low, by up to about half where that atom is much the lighter.", "search": "The learned potential PET-MAD relaxed 112 starts, which were made by docking it at random sites. It then tried 96 changes to the lowest. Another learned potential relaxed 144 more starts. DFT relaxed 2 of the proposed structures.", "known_errors": ["Against 9 binding energies of H, O and small molecules on Ru, Rh and Ir, derived from measurements, the mean absolute error was 0.33 eV (29% of the mean size) in rev-vdW-DF2, 0.49 (43%) in r²SCAN+rVV10, 0.33 (29%) in optB88-vdW and 0.29 (25%) in RPBE. In rev-vdW-DF2, all of them were too strong. RPBE's error is mostly that of NH₃ and two alkanes, which it binds too weakly or not at all. In rev-vdW-DF2, 7 differences between them of over 0.2 eV (0.61 on average) were 25% off, and 100% had the right sign. So rev-vdW-DF2 missed our pass mark (0.2 eV and 25%, with differences under 50% off and 85% right in sign). Trends between faces are barely tested. No measured case had a halogen, a precursor or a large ligand, or was on Mo or a compound.", "A random 75 early fragments were searched again, about three times as hard and from another seed. In rev-vdW-DF2 that found a state over 0.1 eV lower (3% of a mean formation energy) in 6 of them, by at most 0.8 eV. The larger ones among them had had about 50 to 65 starts on PET-MAD, where later ones have 112."], "first_starts_that_became_something_else_on_PET-MAD": {"cyclo[CCHCCHCH]* + H*": 4}, "formation_energy_eV": {"reaction": "5 CH4(g) → cyclo[CCHCHCHCH]* + 8 H2(g)", "rev-vdW-DF2": 4.13, "r²SCAN+rVV10": 4.75, "optB88-vdW": 4.17, "RPBE": 6.01, "range": "1.88 eV, 39% of their mean size (0.62 eV without RPBE)", "signs": "agree"}, "in_rev-vdW-DF2": {"bonded": "C to 2 Mo (×2); C to 1 Mo (×2); H to 1 Mo", "bonds_to_the_slab_Å": {"C1–Mo(s)": [2.12, 2.43], "C2–Mo(s)": [2.38], "C6–Mo(s)": [2.42], "C8–Mo(s)": [2.34, 2.35], "H9–Mo(s)": [2.06]}, "own_bonds_Å": {"C1–C2": 1.46, "C2–H3": 1.09, "C2–C4": 1.42, "C4–H5": 1.09, "C4–C6": 1.41, "C6–H7": 1.09, "C1–C8": 1.47, "C6–C8": 1.46, "C8–H9": 1.14}, "bader_charge_e": -0.97, "bader_charges_e": {"C1": -0.41, "C2": -0.18, "H3": 0.04, "C4": -0.02, "H5": 0.04, "C6": -0.18, "H7": 0.05, "C8": -0.29, "H9": -0.02}, "work_function_eV": {"clean": 4.15, "with_it": 3.98}, "d_band_centre_of_the_bonded_atoms_when_clean_eV": -0.3, "largest_move_of_a_slab_atom_Å": 0.14, "wavenumbers_cm-1": "147 177 217 250 290 321 562 593 700 715 795 820 862 886 969 1031 1059 1071 1097 1220 1267 1348 1377 2507 3082 3099 3114", "poses_and_their_eV_above_it_on_the_structures_mesh": [["C to 2 Mo (×2); C to 1 Mo (×2); H to 1 Mo", 0.0], ["C to 2 Mo (×2); H to 1 Mo; C to 1 Mo (×2)", 0.02]], "structure_Å": "C1 0.00 0.00 1.35; C2 0.49 1.18 2.05; H3 1.52 1.35 2.37; C4 -0.62 1.90 2.57; H5 -0.55 2.81 3.16; C6 -1.83 1.27 2.20; H7 -2.80 1.47 2.64; C8 -1.46 0.07 1.45; H9 -2.07 -0.88 1.67; Mo(s) 0.76 1.64 -0.27; Mo(s) 0.75 -1.23 -0.20; Mo(s) -2.13 1.60 -0.18; Mo(s) -2.20 -1.26 -0.35"}, "run_times": ["a search for a fragment's poses with the learned potential PET-MAD (117 atoms): 636 s on 16 vCPUs (AMD EPYC).", "relaxations with a learned potential, and not DFT (117 atoms): 25 s on one shared H100.", "rev-vdW-DF2 relaxation of a slab, 3 runs (108 to 117 atoms): 56 to 465 s each on 16 vCPUs (AMD EPYC, Intel Xeon).", "rev-vdW-DF2 single point on a slab, with a search for lower electronic states, 3 runs (108 to 117 atoms): 31 to 1,487 s each on 16 vCPUs (AMD EPYC, Intel Xeon).", "r²SCAN+rVV10 single point on a slab, with a search for lower electronic states, 2 runs (108 to 117 atoms): 227 to 357 s each on 16 vCPUs (AMD EPYC, Intel Xeon).", "optB88-vdW single point on a slab, with a search for lower electronic states, 2 runs (108 to 117 atoms): 95 to 126 s each on 16 vCPUs (Intel Xeon).", "RPBE single point on a slab, with a search for lower electronic states, 2 runs (108 to 117 atoms): 88 to 122 s each on 16 vCPUs (Intel Xeon).", "rev-vdW-DF2 force constants of an adsorbate by finite differences in the DFT code, 2 runs (117 atoms): 767 to 1,977 s each on 16 vCPUs (AMD EPYC, Intel Xeon)."]}